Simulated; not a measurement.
{"formula": "Ba2RhCu", "space_group": "P6_3/mmc", "property": "electric field gradients and quadrupole couplings", "method": {"name": "r²SCAN+rVV10", "program": "dft", "known_error": "In our tests on 74 crystals, 83 quadrupole couplings of various elements lay typically 10% from the measured ones, and within 25% four times in five, though small ones can be far off."}, "notes": ["The gradients are for atoms at rest. Vzz is the tensor's principal value of largest size. A coupling is the size of eQVzz/h, for the isotope's tabulated quadrupole moment Q (Stone, IAEA, INDC(NDS)-0833, 2021)."], "caution": "Some of these results are doubtful; see the notes after them.", "structure": {"cell": {"a": 4.37, "c": 16.66}, "sites": [["Ba", "4f", "1/3", "2/3", 0.6284], ["Rh", "2c", "1/3", "2/3", 0.25], ["Cu", "2b", 0, 0, 0.25]], "relaxed_in": "r²SCAN+rVV10", "starting_structure": "a calculated one from the Open Quantum Materials Database"}, "values": {"sites": {"Ba": {"Vzz_1e21_V_per_m2": -5.84, "asymmetry": 0.0, "isotope": "137Ba", "quadrupole_coupling_size_MHz": 33.3, "highest_NQR_line_MHz": 16.7}, "Rh": {"Vzz_1e21_V_per_m2": 6.36, "asymmetry": 0.0}, "Cu": {"Vzz_1e21_V_per_m2": 5.48, "asymmetry": 0.0, "Vzz_axis": "along c", "isotope": "63Cu", "quadrupole_coupling_size_MHz": 29.1, "highest_NQR_line_MHz": 14.6}}}, "ground_state": {"method": "r²SCAN+rVV10", "program": "dft", "energy_above_hull_meV_per_atom": 0, "magnetic_order": "none"}, "notes_on_the_results": {"notes": ["By Löwdin's projections, Cu's d orbitals hold 9.72 electrons, and dxy + dx²−y² − (dxz + dyz)/2 − dz² is −0.04, with z along the axis of Vzz. These counts move charge from anions to cations, so they compare only between sites with like neighbours, and to about 0.03 electron. A positive imbalance makes Vzz more positive, but uneven p orbitals, which aren't counted, often outweigh it.", "At Ba and Rh, a coarser mesh of k-points may change the gradient by up to a quarter, or by 0.04 × 10²¹ V/m² where it is small."]}, "run_times": {"this_property": ["r²SCAN+rVV10 single point with electric field gradients, 2 runs (8 atoms): 13 s (900 k-points) and 17 s (1,805 k-points) on 16 vCPUs (AMD EPYC).", "r²SCAN+rVV10 single point (8 atoms, 363 k-points): 27 s on 4 vCPUs (AMD EPYC).", "Together these used 9.8 vCPU-minutes."]}}